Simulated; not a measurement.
{"formula": "AgNiTiS3", "space_group": "P2_1/m", "property": "band gap", "method": {"name": "HSE06, without phonons or spin–orbit coupling", "program": "dft", "known_error": "In our tests on 44 magnetic insulators of 3d metals, HSE06 missed the measured gap, mostly an edge of absorption, by 0.7 eV on average, and was usually too wide."}, "notes": ["The least direct gap is taken within one spin.", "HSE06 can open a false gap in a magnetic chalcogenide, pnictide or intermetallic compound of V, Cr, Fe, Co or Ni that is really a metal, or make a real gap far too wide: in one of our tests three times the measured one.", "Coordinates of k are in the reciprocal axes of the conventional cell.", "The remaining notes are on the crystal's structure and ground state.", "Without a U, r²SCAN can turn an insulating sulfide or selenide with moments into a metal, as r²SCAN did GaV₄S₈ in our tests, though most such metals had no gap in HSE06 either.", "r²SCAN can give a metal moments that are too large, or that the real one lacks, and can choose the wrong order."], "caution": "The crystal's structure or ground state is in some doubt; see the notes after the results.", "values": {"band_gap_eV": 1.05, "gap_type": "indirect", "valence_top_at": "Γ", "conduction_bottom_at": "zone-boundary point k = (0, 0, 0.5)", "least_direct_gap_eV": 1.11, "least_direct_gap_at": "Γ", "sizes_of_the_largest_moments_within_atomic_spheres_μB": {"Ni": 0.96}}, "structure": {"cell": {"a": 7.764, "b": 3.454, "c": 8.391, "beta": 106.67}, "sites": [["Ag", "2e", 0.1193, 0.25, 0.139], ["Ni", "2e", 0.4234, 0.25, 0.8913], ["Ti", "2e", 0.8032, 0.25, 0.3387], ["S", "2e", 0.3881, 0.25, 0.6233], ["S", "2e", 0.7211, 0.25, 0.0338], ["S", "2e", 0.9534, 0.25, 0.6498]], "relaxed_in": "r²SCAN", "starting_structure": "a calculated one from the Alexandria database"}, "ground_state": {"method": "r²SCAN", "program": "dft", "energy_above_hull_meV_per_atom": 84, "band_gap_eV": 0.0, "magnetic_order": "ferromagnetic", "kind_of_order_is_decided_in_this_method": false}, "notes_on_the_results": {"notes": ["Both edges belong to the minority spin.", "The structure was relaxed as a metal's, since r²SCAN leaves it no gap.", "The remaining notes are on the crystal's structure and ground state.", "Started from a learned potential's guess instead, DFT relaxes the crystal into another form, with space group P2_1/m and 20.78 Å³ per atom, which is 25 meV per atom lower, and which the energy above the hull doesn't count.", "The magnetic order is undecided, since the lowest states are too close to rank with confidence."]}, "run_times": {"this_property": ["HSE06 single point with band energies, 2 runs (12 atoms, 72 k-points, spin-polarised): 72 s (bands at 5 k-points) and 77 s (bands at 13 k-points) on 16 vCPUs (AMD EPYC)."]}}